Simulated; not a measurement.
{"formula": "Sc12Ni6Pd", "space_group": "Im-3", "property": "orbital make-up of the electronic states", "method": {"name": "r²SCAN, with Löwdin's projections of the states", "program": "our DFT code", "known_error": "In our tests on 61 crystals, our DFT code and VASP agreed within 0.05 eV on a centre and 1 point on a share nine times in ten, but another choice of orbitals often changes a share by 10 to 60% of itself, and typically moves a centre by 0.1 eV, or by 0.3 for an early metal's d and 0.7 for a metal's p."}, "notes": ["Our DFT code projects the states on free atoms' orbitals, made orthogonal by Löwdin's method, and our own script averages over energy, so counts and shares are approximate.", "A shell's centre is the mean energy of the middle 80% of its filled states, over all its element's atoms, and its marks are the means around their 10% and 90% points. Its count includes its share of the bonds, so a formally empty shell has one too.", "Energies are from the Fermi level, and states are counted down to −12 eV, or −17 for Sc 3d. A shell may have gaps between its marks, so its centre is a mean and needn't be a level. Weight in a distant band can pull a mark far out, and the centre too.", "Densities of states are of both spins, and are converged to about 5%, except beside narrow peaks and in dips. Those at the Fermi level are averaged over about 0.1 eV, so beside a steep edge they take in its tail.", "The rest of the states lies in shells that aren't named, such as most elements' outer s, or in no orbital, as between the atoms. Most metals' empty p shells aren't projected on, so their neighbours' counts and shares take in part of that weight.", "The d shell of Sc is wide enough to take in part of the neighbours' states, so its weight in the filled states and at the Fermi level can be too high."], "caution": "The crystal's structure or ground state is in some doubt; see the notes after the results.", "structure": {"cell": {"a": 8.929}, "sites": [["Sc", "24g", 0, 0.1858, 0.2951], ["Ni", "12e", 0.1319, 0, 0.5], ["Pd", "2a", 0, 0, 0]], "relaxed_in": "r²SCAN", "starting_structure": "a calculated one from the Alexandria database"}, "values": {"filled_shells": {"Sc 3d": {"electrons_per_atom": 1.9, "centre_eV": -1.49, "lower_mark_eV": -3.3, "upper_mark_eV": -0.2}, "Ni 3d": {"electrons_per_atom": 8.9, "centre_eV": -2.22, "lower_mark_eV": -3.0, "upper_mark_eV": -1.3}, "Pd 4d": {"electrons_per_atom": 9.3, "centre_eV": -3.16, "lower_mark_eV": -3.4, "upper_mark_eV": -2.4}}, "states_at_the_fermi_level_per_eV_per_atom": 0.9, "mean_states_per_eV_per_atom_in_ranges_from_the_fermi_level": {"−1.5 to 0 eV": 0.81, "−0.3 to 0 eV": 1.22, "0 to 0.3 eV": 0.95, "0 to 1.5 eV": 1.04}, "shares_at_the_fermi_level_percent": {"Sc 3d": 69, "Ni 3d": 12, "the rest": 19}, "states_at_the_fermi_level_per_eV_per_atom_of_its_element": {"Sc 3d": 0.98, "Ni 3d": 0.33, "Pd 4d": 0.049}}, "ground_state": {"method": "r²SCAN", "program": "our DFT code", "energy_above_hull_meV_per_atom": 50, "magnetic_order": "ferromagnetic"}, "notes_on_the_results": {"notes": ["Within 1.5 eV of the Fermi level the density of states, per eV and atom and averaged over about 0.1 eV, is highest (1.61) at +1.30 eV. Within 1.5 eV of the Fermi level it is lowest (0.36) at −1.05 eV.", "The remaining notes are on the crystal's structure and ground state.", "DFT often gives a metal weak moments that the real one lacks, so this one's may not be real."]}, "run_times": {"this_property": ["Our DFT code, r²SCAN single point with density of states (19 atoms, 6×6×6 k-mesh, 11×11×11 k-mesh for the density of states, spin-polarised): 2.5 min on 16 vCPUs (Intel Xeon)."]}}